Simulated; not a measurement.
{"formula": "Ti3Ni4Ga2", "space_group": "P-3m1", "property": "plasma frequency and Fermi velocity", "method": {"name": "r²SCAN", "program": "The DFT code and BoltzTraP2 26.3.1", "known_error": "In our tests on 28 metals, its plasma frequencies missed the measured ones by 13% in the median and were mostly too high, most of all in the magnets Fe and FeSn, at 1.7 and 2.6 times the measured."}, "notes": ["BoltzTraP2 interpolated the bands from 564 irreducible k-points. The sums over the Fermi surface are at 300 K, without spin–orbit coupling. The plasma frequency is Drude's, unscreened. All electrons are taken to have one mean free path λ, which isn't calculated. Correlations that make electrons heavier are left out."], "values": {"plasma_frequency_eV": 2.01, "rms_fermi_velocity_1e5_m_per_s": 1.59, "resistivity_times_mean_free_path_1e-16_ohm_m2": 21.6, "lowest_plasma_frequency_eV": 1.96, "highest_plasma_frequency_eV": 2.12, "resistivity_times_mean_free_path_along_best_axis_1e-16_ohm_m2": 20.8, "resistivity_times_mean_free_path_along_worst_axis_1e-16_ohm_m2": 22.0}, "structure": {"cell": {"a": 4.129, "c": 7.825}, "sites": [["Ti", "1a", 0, 0, 0], ["Ti", "2d", "1/3", "2/3", 0.4193], ["Ni", "2c", 0, 0, 0.3377], ["Ni", "2d", "1/3", "2/3", 0.0911], ["Ga", "2d", "1/3", "2/3", 0.779]], "relaxed_in": "r²SCAN", "starting_structure": "a calculated one from the Alexandria database"}, "ground_state": {"method": "r²SCAN", "program": "dft", "energy_above_hull_meV_per_atom": 35, "magnetic_order": "none"}, "notes_on_the_results": {"notes": ["The plasma frequency is 1.96 eV in the ab plane and 2.12 along c, with a root mean square of 2.01. On their own k-mesh, these sums have 0.79 states per eV and atom at the Fermi level.", "The resistivity times λ is 22.0 × 10⁻¹⁶ Ω m² in the ab plane and 20.8 along c, with a harmonic mean of 21.6."]}, "run_times": {"this_property": ["r²SCAN single point with band energies (9 atoms, 450 k-points, bands at 84 k-points): 25 s on 4 vCPUs (AMD EPYC).", "r²SCAN single point with band energies, 4 runs (9 atoms, 450 k-points): from 8 s (bands at 214 k-points) to 18 s (bands at 564 k-points) on 16 vCPUs (AMD EPYC), summing to 50 s.", "BoltzTraP2, band interpolation and Boltzmann transport, 3 runs (9 atoms, 6 bands): from 4 s (84 irreducible k-points) to 7 s (564 irreducible k-points) on 4 vCPUs (AMD EPYC), summing to 16 s.", "Together these used 16 vCPU-minutes."]}}